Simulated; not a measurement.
{"formula": "Zn4Ga5Al", "space_group": "P-1", "property": "relaxed structure and formation energy", "method": {"name": "r²SCAN", "program": "dft", "known_error": "On alloys and other crystals with few anions or none in our tests, it missed measured formation enthalpies by 0.05 eV per atom and volumes by 1.5% on average. Its competing phases and elements may have used any of our builds. Put on one zero, their energies agreed within 0.13 meV per atom in nine of ten, but about one magnetic run in fifty ended in another state."}, "notes": ["The hull is built from a list of measured and predicted phases of these elements, in the same method. Most of those were relaxed by a learned potential and then loosely by DFT, which in a few left the potential's cell as it was.", "The states at the Fermi level are averaged over about 0.1 eV.", "A label such as Zn1 counts that element's sites, in the structure's order.", "The formation energy is relative to hcp Zn, α-Ga and fcc Al.", "Our list of phases has no other structure of this formula, so none was compared."], "caution": "Some of these results are doubtful; see the notes after them.", "values": {"formation_energy_eV_per_atom": 0.086, "energy_above_hull_meV_per_atom": 86, "cohesive_energy_eV_per_atom": 2.28, "band_gap_eV": 0.0, "states_at_fermi_level_per_eV_per_atom": 0.27, "unenhanced_sommerfeld_coefficient_mJ_per_K2_per_mol_of_atoms": 0.64, "density_g_per_cm3": 6.14, "volume_Å3_per_atom": 17.23, "magnetic_order": "none", "dimensions_of_bonding": 3, "is_polar": false, "nearest_neighbours_Å": {"Ga–Ga": 2.48, "Zn–Ga": 2.53, "Zn–Al": 2.54}, "neighbours": {"Zn1": "5 Ga at 2.53 to 2.77 Å, 1 Al at 2.54 Å and 4 Zn at 2.75 to 3.06 Å", "Zn2": "4 Ga at 2.54 to 2.79 Å, 4 Zn at 2.75 to 3.21 Å and 2 Al at 2.76 and 2.80 Å", "Ga1": "6 Zn (2 at 2.55, 2 at 2.71 and 2 at 2.77 Å), 2 Al at 2.86 Å and 2 Ga at 2.96 Å", "Ga2": "4 Ga (1 at 2.48 and 3 at 2.81 to 3.23 Å), 3 Zn (1 at 2.54, 1 at 2.62 and 1 at 2.75 Å) and 1 Al at 2.73 Å", "Ga3": "4 Ga (3 at 2.52 to 2.81 and 1 at 3.23 Å) and 3 Zn (1 at 2.53, 1 at 2.65 and 1 at 2.79 Å)", "Al": "6 Zn (2 at 2.54, 2 at 2.76 and 2 at 2.80 Å) and 4 Ga (2 at 2.73 and 2 at 2.86 Å)"}, "lowest_mixture_of_other_formulas": [{"formula": "Ga", "share_of_atoms": 0.5}, {"formula": "Zn", "share_of_atoms": 0.4}, {"formula": "Al", "share_of_atoms": 0.1}], "energy_above_that_mixture_meV_per_atom": 86}, "structure": {"cell": {"a": 4.542, "b": 5.724, "c": 7.785, "alpha": 63.77, "beta": 84.32, "gamma": 71.78}, "sites": [["Zn", "2i", 0.4377, 0.0627, 0.1739], ["Zn", "2i", 0.4465, 0.5713, 0.1802], ["Ga", "1a", 0, 0, 0], ["Ga", "2i", 0.1293, 0.8813, 0.6618], ["Ga", "2i", 0.2837, 0.3681, 0.5406], ["Al", "1c", 0, 0.5, 0]], "relaxed_in": "r²SCAN", "before_relaxation": {"source": "a calculated one from the Alexandria database", "space_group": "P-1", "cell": {"a": 4.485, "b": 5.454, "c": 7.941, "alpha": 75.74, "beta": 88.75, "gamma": 75.35}, "sites": [["Zn", "2i", 0.4254, 0.1078, 0.2019], ["Zn", "2i", 0.4707, 0.6302, 0.1514], ["Ga", "1a", 0, 0, 0], ["Ga", "2i", 0.1256, 0.7853, 0.6468], ["Ga", "2i", 0.314, 0.3065, 0.5378], ["Al", "1c", 0, 0.5, 0]]}}, "notes_on_the_results": {"notes": ["DFT reaches this structure both by itself and after a learned potential has taken the relaxation's first steps. No distortion of lower symmetry was looked for, except any that an order of spins or orbitals brings, so the crystal may be unstable against one.", "The crystal's relaxation moved far from the starting structure.", "No lower state came from starting with parallel spins."]}, "run_times": {"relaxation_and_ground_state": ["The learned potential PET-MAD, first guess at the structure, which DFT may not use (10 atoms): 18 s on 4 vCPUs (AMD EPYC).", "r²SCAN single point, 2 runs (10 atoms, 60 k-points, spin-polarised): 22 to 23 s each on 4 vCPUs (Intel Xeon).", "r²SCAN single point, 4 runs (10 atoms): from 10 s (528 k-points) to 16 s (192 k-points, light settings) on 16 vCPUs, summing to 49 s.", "r²SCAN relaxation, 5 runs (10 atoms): from 8 s (105 k-points, 3 steps) to 24 s (528 k-points, 7 steps) on 16 vCPUs, summing to 79 s.", "r²SCAN single point with band energies (10 atoms, 288 k-points, bands at 709 k-points): 63 s on 16 vCPUs (Intel Xeon).", "Together these used 55 vCPU-minutes."]}}